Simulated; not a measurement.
{"formula": "Rb2LiCuCl4", "space_group": "Fddd", "property": "orbital make-up of the electronic states", "method": {"name": "r²SCAN+rVV10, with Löwdin's projections of the states", "program": "our DFT code", "known_error": "In our tests on 61 crystals, our DFT code and VASP agreed within 0.05 eV on a centre and 1 point on a share nine times in ten, but another choice of orbitals often changes a share by 10 to 60% of itself, and typically moves a centre by 0.1 eV, or by 0.3 for an early metal's d and 0.7 for a metal's p."}, "notes": ["Our DFT code projects the states on free atoms' orbitals, made orthogonal by Löwdin's method, and our own script averages over energy, so counts and shares are approximate.", "A shell's centre is the mean energy of the middle 80% of its filled states, over all its element's atoms, and its marks are the means around their 10% and 90% points. Its count includes its share of the bonds, so a formally empty shell has one too.", "Energies are from the valence-band top, and states are counted down to −12 eV, or −17 for Rb 4p and Cl 3p. A shell may have gaps between its marks, so its centre is a mean and needn't be a level. Weight in a distant band can pull a mark far out, and the centre too.", "The shares of the highest filled and the lowest empty state are means over any states that are degenerate with them. Those within 0.3 eV can differ, since a flatter band nearby can outweigh that state.", "These states are calculated without spin–orbit coupling, which would split Rb 4p.", "The remaining notes are on the crystal's structure and ground state.", "r²SCAN binds monovalent Cu in halides too weakly against divalent Cu and the metal, by 0.3 to 0.5 eV for each Cu atom in our tests against measurement. So it makes the real CuCl, CuBr and CuI unstable, and halides with less Cu too stable.", "r²SCAN+rVV10 puts Cu's and Ag's filled d levels too high, so such a compound's gap is typically 1 to 2 eV too narrow, and can close."], "caution": "Some of these results are doubtful; see the notes after them.", "structure": {"origin_choice": 2, "cell": {"a": 5.473, "b": 13.167, "c": 22.973}, "sites": [["Rb", "16g", 0.125, 0.125, 0.4477], ["Li", "8a", 0.125, 0.125, 0.125], ["Cu", "8b", 0.125, 0.125, 0.625], ["Cl", "32h", 0.1197, 0.2697, 0.9301]], "relaxed_in": "r²SCAN+rVV10", "starting_structure": "a calculated one from the Alexandria database"}, "values": {"filled_shells": {"Rb 4p": {"electrons_per_atom": 6.0, "centre_eV": -11.01, "lower_mark_eV": -11.1, "upper_mark_eV": -10.9}, "Cu 3d": {"electrons_per_atom": 9.9, "centre_eV": -0.6, "lower_mark_eV": -3.2, "upper_mark_eV": -0.1}, "Cl 3p": {"electrons_per_atom": 5.7, "centre_eV": -3.66, "lower_mark_eV": -4.6, "upper_mark_eV": -2.2}}, "shares_within_0.3_eV_of_the_valence_band_top_percent": {"Cu 3d": 79, "Cl 3p": 18, "the rest": 2}, "shares_within_0.3_eV_of_the_conduction_band_bottom_percent": {"Cl 3p": 4, "the rest": 96}, "shares_of_the_highest_filled_state_percent": {"Cu 3d": 74, "Cl 3p": 24, "the rest": 2}, "shares_of_the_lowest_empty_state_percent": {"Cl 3p": 2, "the rest": 98}}, "ground_state": {"method": "r²SCAN+rVV10", "program": "our DFT code", "energy_above_hull_meV_per_atom": 26, "magnetic_order": "none"}, "notes_on_the_results": {"notes": ["The highest energy at which Rb 4p holds most of the states is −10.91 eV, and the next band begins 5.55 eV above that.", "The rest of the states lies in shells that aren't named, such as most elements' outer s, or in no orbital, as between the atoms. At the conduction-band bottom it is so large that the named shells are a poor description. Most metals' empty p shells aren't projected on, so their neighbours' counts and shares take in part of that weight."]}, "run_times": {"this_property": ["Our DFT code, r²SCAN+rVV10 single point with density of states (16 atoms, 5×5×5 k-mesh, 11×11×11 k-mesh for the density of states): 62 s on 16 vCPUs (Intel Xeon)."]}}